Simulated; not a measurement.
{"material": "amorphous Co₆₃Ti₁₄Ta₁₂Fe₁₁", "nominal_atomic_percent": {"Co": 63.0, "Fe": 11.0, "Ta": 12.0, "Ti": 14.0}, "how_its_cells_were_made": "The learned potential PET-OMat-S 1.0 cooled 4 melts of about 100 atoms (starting temperature 1900 to 2100 K) at 15 to 49 K/ps, with its pressure corrected to DFT's, to 45% of their starting temperature, and then to 300 K in a few ps. VASP, in r²SCAN at one k-point, with collinear spin from a ferromagnetic start, then relaxed each glass's atoms and volume at 0 K. So fast a quench leaves more disorder than a real glass has, and the composition may really crystallise or unmix.", "cell": "Number 3 of 4. One cell's values scatter about the glass's.", "atoms_in_the_cell": {"Co": 62, "Fe": 11, "Ta": 12, "Ti": 14}, "structure": {"method": "A learned potential's quench, relaxed in r²SCAN by VASP.", "cubic_cell_side_angstrom": 10.736, "positions_angstrom": {"Co": [[1.9, 10.26, 9.35], [9.9, 9.44, 2.08], [10.36, 3.05, 5.19], [10.38, 4.91, 1.77], [5.81, 5.44, 1.21], [4.01, 9.58, 3.61], [9.4, 9.51, 6.44], [4.63, 1.81, 7.51], [9.49, 5.87, 10.07], [6.91, 7.07, 2.61], [6.51, 2.35, 3.89], [10.35, 9.99, 8.79], [0.15, 1.47, 8.98], [2.06, 3.92, 0.76], [3.18, 3.63, 6.78], [7.34, 7.01, 0.1], [5.34, 3.69, 5.79], [4.48, 4.06, 10.68], [5.14, 7.8, 1.0], [6.52, 1.41, 6.08], [6.0, 0.29, 0.35], [0.24, 5.39, 8.37], [10.3, 7.38, 5.35], [1.18, 7.9, 9.11], [5.56, 2.21, 9.74], [9.74, 0.03, 0.26], [8.07, 4.88, 1.44], [2.17, 3.27, 4.7], [7.84, 0.56, 2.28], [7.72, 3.7, 5.52], [3.52, 5.95, 0.9], [10.62, 5.19, 4.11], [6.06, 0.13, 8.28], [0.27, 7.48, 2.94], [5.97, 8.45, 4.76], [6.81, 5.15, 7.43], [1.04, 9.14, 0.56], [1.26, 5.14, 5.9], [9.24, 2.47, 1.16], [0.02, 9.72, 4.51], [10.62, 0.82, 6.63], [0.94, 3.27, 7.36], [3.16, 8.0, 10.36], [3.94, 7.94, 5.77], [6.34, 0.01, 4.24], [4.76, 10.18, 6.2], [2.63, 7.9, 2.04], [8.45, 0.67, 7.62], [4.28, 6.0, 7.09], [9.7, 8.32, 10.32], [5.11, 0.94, 2.54], [1.53, 9.88, 2.77], [3.65, 5.33, 4.9], [3.98, 0.39, 9.51], [5.91, 7.96, 7.34], [1.98, 6.95, 6.98], [2.52, 10.14, 5.21], [7.93, 6.73, 8.59], [10.28, 0.9, 2.76], [8.52, 6.01, 4.05], [3.91, 1.87, 0.81], [5.58, 9.1, 9.87]], "Fe": [[10.04, 7.53, 7.84], [7.12, 9.86, 6.31], [6.02, 9.37, 2.42], [6.45, 4.65, 3.38], [8.05, 7.56, 6.33], [2.64, 1.23, 2.8], [7.73, 9.28, 0.8], [8.73, 3.39, 3.32], [1.06, 1.15, 4.69], [6.88, 2.74, 7.83], [4.9, 4.09, 8.37]], "Ta": [[2.71, 2.63, 9.35], [6.58, 2.77, 1.37], [8.36, 8.79, 3.96], [8.05, 1.38, 9.93], [2.04, 5.46, 2.92], [5.31, 6.5, 9.46], [4.11, 1.53, 4.92], [1.24, 1.09, 0.59], [2.62, 5.52, 9.04], [1.02, 6.5, 0.4], [10.62, 3.62, 10.24], [2.32, 0.92, 7.2]], "Ti": [[3.68, 8.81, 8.14], [6.26, 6.13, 5.33], [3.65, 10.0, 1.06], [4.12, 3.64, 2.78], [4.52, 6.91, 3.22], [1.97, 7.71, 4.54], [9.14, 7.1, 1.66], [7.5, 4.35, 9.82], [8.8, 1.04, 4.9], [0.7, 2.98, 2.7], [9.39, 5.35, 6.46], [1.06, 9.13, 6.85], [9.27, 2.89, 7.57], [7.87, 9.12, 8.76]]}}, "density": {"method": "The volume that VASP's r²SCAN gave after the learned potential's quench.", "known_error": "Against 31 measured amorphous metals it was 3% high on average, and its root-mean-square error in a change was 9%.", "g_per_cm3": 9.54}}